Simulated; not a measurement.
{"formula": "La5Zn4Sn", "space_group": "P4/mmm", "property": "magnetic ordering temperature, exchange couplings and magnons", "method": {"name": "r²SCAN linear response, with a classical Monte Carlo", "program": "The DFT code and UppASD 6.0.2"}, "notes": ["The spins are turned slightly, with all the electrons free to relax, and the energy is mapped on E = −Σ J e·e over pairs of unit vectors, so a positive J favours parallel spins.", "The model leaves out anisotropy, which can hold a collinear order against a small gain.", "The Curie–Weiss temperature is much rougher than an ordering temperature, and can have the wrong sign where couplings compete.", "A coupling's neighbours are the number of such pairs that an atom of its first site has, on average.", "An element's sites are numbered as they come in the structure.", "The values leave out spin–orbit coupling."], "caution": "Some of these results are doubtful; see the notes after them.", "structure": {"cell": {"a": 3.761, "c": 19.315}, "sites": [["La", "1a", 0, 0, 0], ["La", "2g", 0, 0, 0.1937], ["La", "2g", 0, 0, 0.3884], ["Zn", "2h", 0.5, 0.5, 0.0985], ["Zn", "2h", 0.5, 0.5, 0.2868], ["Sn", "1d", 0.5, 0.5, 0.5]], "relaxed_in": "r²SCAN", "starting_structure": "a calculated one from the Alexandria database"}, "values": {"curie_temperature_K": null, "mean_field_temperature_K": null, "curie_weiss_temperature_K": 6.3, "model_keeps_the_order": false, "magnon_bandwidth_meV": null, "mean_spins_with_what_they_induce_μB": {"La1": 0.12, "La2": 0.14, "La3": 0.08}, "chief_couplings": [{"pair": "La1–La2", "distance_Å": 3.74, "neighbours": 2, "spins": "opposed", "J_meV": 0.86}, {"pair": "La1–La2", "distance_Å": 5.3, "neighbours": 8, "spins": "opposed", "J_meV": -0.2}, {"pair": "La2–La3", "distance_Å": 3.76, "neighbours": 1, "spins": "opposed", "J_meV": 0.09}, {"pair": "La2–La3", "distance_Å": 5.32, "neighbours": 4, "spins": "opposed", "J_meV": -0.2}, {"pair": "La1–La1", "distance_Å": 3.76, "neighbours": 4, "spins": "parallel", "J_meV": 0.58}, {"pair": "La1–La1", "distance_Å": 5.32, "neighbours": 4, "spins": "parallel", "J_meV": -0.3}, {"pair": "La2–La2", "distance_Å": 3.76, "neighbours": 4, "spins": "parallel", "J_meV": 0.64}, {"pair": "La3–La3", "distance_Å": 3.76, "neighbours": 4, "spins": "parallel", "J_meV": 0.43}, {"pair": "La3–La3", "distance_Å": 5.72, "neighbours": 4, "spins": "parallel", "J_meV": 0.04}]}, "ground_state": {"method": "r²SCAN", "program": "dft", "energy_above_hull_meV_per_atom": 54, "magnetic_order": "ferrimagnetic", "kind_of_order_is_decided_in_this_method": false}, "notes_on_the_results": {"notes": ["No d or f shell in it has a moment of over 0.25 μB, so the model takes the atoms with the largest moments for its spins. Such moments needn't act as rigid spins, so its temperatures may be far off.", "In this calculation it is a metal.", "All of one atom's couplings add up to: La1 +3.74, La2 +5.15, La3 +2.38 meV. In such a sum each counts as positive where it favours this order. The model fades them out between 12 and 24 Å, and each sum is of the faded ones, though the chief couplings are given whole. Couplings that aren't listed change these sums markedly. In the model, parallel spins lie 1.2 meV per spin above this order, with the structure held.", "Cooled in UppASD, the model ends in a spiral or canted state, 0.06 meV per spin below this order. That gain is 3.0% of the cooled state's energy. In that state the La1–La2 pairs at 3.74 Å that are opposed in this order have a mean cosine of +0.21, and the La1–La2 pairs at 5.30 Å that are opposed in this order have a mean cosine of −0.35.", "In a classical Monte Carlo (UppASD) the cooled state orders at 9.6 K, against 19 K in mean field. Since that state isn't the collinear order that was calculated, neither of its temperatures is given as a value. Couplings from small turns may not hold so far from the calculated order, so they suggest only that turning some spins would lower it. Moments this small change their size as they turn, which the model leaves out, so the temperatures may be wrong by a factor of two or more.", "The response is on a k-mesh of 507 points, with a smearing of 0.1 eV.", "A metal's distant couplings converge slowly. In our test on 142 metals of up to 16 atoms, by the force theorem, a k-mesh 1.5 times as fine, with the couplings faded out by 36 Å, changed the mean-field temperature by a median 1%. It changed those stiffnesses and magnon speeds that we would give as values by a median 3%, and one in ten by over 14%, and it reversed the order's stability against small turns in 9 of the metals.", "The remaining notes are on the crystal's structure and ground state.", "The magnetic order is undecided, since the lowest states are too close to rank with confidence. DFT often gives a metal weak moments that the real one lacks, so this one's may not be real."]}, "run_times": {"this_property": ["r²SCAN single point (10 atoms, 50 k-points, spin-polarised, light settings): 16 s on 4 vCPUs (AMD EPYC).", "r²SCAN single point with exchange couplings (10 atoms, 507 k-points, spin-polarised): 34 min on 16 vCPUs (Intel Xeon).", "UppASD, classical Heisenberg Monte Carlo temperature scan with the model's ground state (5 spins and 2,586 couplings per cell, supercells of some thousands of spins): 17 min on 2 vCPUs (AMD EPYC).", "Together these used 9.8 vCPU-hours."]}}